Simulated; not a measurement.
{"fragment": "SiH2CH3", "formula": "SiCH5", "covered_by": "PF3*, 2 in the cell, or 1.7 a nm²", "face": "NiSi₂(111)", "about": "Part of a network of reactions for the thermal atomic layer deposition of NiSi2 on itself. The slab was cut from the crystal at rev-vdW-DF2's lattice (a = 5.437 Å), and is 10.9 Å thick, with its lowest 50% of atoms held and Si outermost. In rev-vdW-DF2 it had the lowest surface energy of 18 endings of 9 low-index faces that aren't polar, each in its smallest cell, at chemical potentials midway between those of the film's equilibria with its two neighbouring solids. In rev-vdW-DF2's tests of this slab with Cl, CO and an adatom, a finer k-mesh than the energies' moved an energy of adsorption by up to 0.02 eV (2.5%), a wider cell (where the site was the same) by 0.009 eV (1.1%), and more held layers by 0.01 eV (1.2%), where the percentages are of those energies' mean size.", "method": "Plane-wave PAW DFT in our DFT code. rev-vdW-DF2 made the structures and vibrations, from starts that learned potentials proposed, and r²SCAN+rVV10, optB88-vdW and RPBE are single points on those structures. optB88-vdW is close kin to rev-vdW-DF2, so their agreement shows little. RPBE has no dispersion, so it binds large fragments too weakly, to the slab and to each other. A star marks what is adsorbed. Energies are electronic, with no zero-point energy unless they say so. PET-MAD ran with D3 dispersion. The slab is Ni36Si72, with its lowest 54 atoms held, in a cell of 1.15 nm² by 27.5 Å, with a dipole correction. Its k-mesh is 2×2 shifted for structures and 3×3 shifted for energies, which are extrapolated from a Gaussian smearing of 0.2 eV. Each energy had a search for lower electronic states. rev-vdW-DF2's also tested for a magnet, and the other methods have spin only where it found one. In a bond or a structure the slab's atoms are marked (s) and the layer's (l), and z is from the slab's highest atom under the layer alone. Atoms count as bonded within 1.22 times the sum of their covalent radii plus 0.1 Å, and hollows of different stacking aren't told apart. Wavenumbers are with the slab held still, so by the reduced mass the stretch of a bond to one of its atoms is too low, by up to about half where that atom is much the lighter. The layer is held still too, so the stretch of a heavy atom's bond to one of its light atoms can be several times too low. The layer's copies are spectators, and whatever the equation names is added to them. Every structure has that same count, which stay whole on the slab but are arranged anew, and its energy is taken against the layer alone, as its own search arranged it, which needn't be the lowest way. What is added can squeeze the spectators into the rest of a small cell, which can cost more than on a wide face at this coverage. Only a metal atom that is added, bare or in a complex, may bond to spectators, and not if one of its ligands is their like. Any other bond to one counts as another species, and so as another step. Whether such a layer would form, or last at a process's temperature, isn't tested here.", "the_layer_alone_in_rev-vdW-DF2": {"copies_by_their_bonds": {"P to 1 Si": 2}}, "known_errors": ["Against 9 binding energies of H, O and small molecules on Ru, Rh and Ir, derived from measurements, the mean absolute error was 0.33 eV (29% of the mean size) in rev-vdW-DF2, 0.49 (43%) in r²SCAN+rVV10, 0.33 (29%) in optB88-vdW and 0.29 (25%) in RPBE. In rev-vdW-DF2, all of them were too strong. RPBE's error is mostly that of NH₃ and two alkanes, which it binds too weakly or not at all. In rev-vdW-DF2, 7 differences between them of over 0.2 eV (0.61 on average) were 25% off, and 100% had the right sign. So rev-vdW-DF2 missed our pass mark (0.2 eV and 25%, with differences under 50% off and 85% right in sign). Trends between faces are barely tested. No measured case had a halogen, a precursor or a large ligand, or was on Mo or a compound.", "That check is of clean faces. Among spectators only two values were checked, water's binding among O on Ru and CO's barrier to burning among O on Rh (with 0.44 of a layer, against the measured 0.5), and the mean absolute error was 0.18 eV (20% of the mean size) in rev-vdW-DF2, 0.33 (37%) in r²SCAN+rVV10, 0.18 (21%) in optB88-vdW and 0.27 (30%) in RPBE. These are too few for a pass.", "A lower arrangement may exist. A fragment that is no step's reactant has seldom had such a start.", "Of 161 random states and tops on covered faces, a search twice as long from another seed found one lower by over 0.1 eV for 29 (18%), by 1.12 eV at most, and only a higher one for 25. It found one for 1 of the 2 that had none.", "In 14 random cases with no spin in the narrower cells, VASP's r²SCAN+rVV10 gave the saddles' heights over their two ends within 0.008 eV of this program's on average (1.0% of their mean size), and 0.04 eV at worst."], "search": "The learned potential PET-MAD relaxed 65 starts, and then 32 changes to the lowest. Another learned potential relaxed the lowest again. DFT relaxed 4 of the proposed structures.", "reaction": "CH4(g) + SiH4(g) → SiH2CH3* + 1.5 H2(g)", "its_energy_eV": {"covered": {"rev-vdW-DF2": -0.58, "r²SCAN+rVV10": -0.61, "optB88-vdW": -0.65, "RPBE": -0.01, "range": "0.64 eV, 138% of their mean size (0.07 eV without RPBE)", "signs": "too near zero to tell"}, "clean": {"rev-vdW-DF2": -0.49, "r²SCAN+rVV10": -0.58, "optB88-vdW": -0.53, "RPBE": 0.07}}, "rise_from_the_clean_face_eV": {"rev-vdW-DF2": -0.08, "r²SCAN+rVV10": -0.03, "optB88-vdW": -0.12, "RPBE": -0.08, "range": "0.09 eV, of values near zero (0.09 eV without RPBE)", "signs": "too near zero to tell"}, "in_rev-vdW-DF2": {"bonded": "Si to 1 Si", "bonded_on_the_clean_face": "Si to 1 Si", "bonds_to_the_slab_Å": {"Si5–Si(s)": [2.35]}, "own_bonds_Å": {"C1–H2": 1.1, "C1–H3": 1.1, "C1–H4": 1.1, "C1–Si5": 1.88, "Si5–H6": 1.5, "Si5–H7": 1.5}, "bader_charge_e": 0.13, "bader_charges_e": {"C1": -0.71, "H2": 0.02, "H3": 0.02, "H4": 0.01, "Si5": 2.1, "H6": -0.65, "H7": -0.65}, "work_function_eV": {"the_layer_alone": 4.33, "with_it": 4.29}, "wavenumbers_cm-1": "39 60 75 149 153 282 415 577 641 679 828 855 887 1229 1400 1403 2099 2109 2933 3009 3014", "to_the_nearest_spectators_Å": ["H3–F(l) 3.70", "H4–F(l) 3.73"], "structure_Å": "C1 0.00 0.00 3.13; H2 0.00 -0.10 4.22; H3 0.90 0.57 2.83; H4 -0.89 0.58 2.83; Si5 -0.01 -1.70 2.31; H6 -1.23 -2.47 2.71; H7 1.20 -2.49 2.71; Si(s) -0.01 -1.58 -0.03; F(l) 4.56 1.08 3.06; F(l) -1.21 4.30 2.94"}, "doubts": ["Some of these results are doubtful; see the notes after them."], "notes_on_the_results": {"doubts": ["In rev-vdW-DF2 2 of 4 starts of SiH2CH3* didn't stay as they were. The lowest of those bonded to a spectator, or changed or pushed off one, 0.32 eV below the given state, which may be short-lived."]}, "run_times": ["a search for a fragment's layers with the learned potential PET-MAD (144 atoms): 3,262 s on 16 vCPUs (AMD EPYC).", "anneals by molecular dynamics, and relaxations with a learned potential, and not DFT (116 atoms): 118 s on one shared H100.", "relaxations with a learned potential, and not DFT, 2 runs (116 to 123 atoms): 1 to 2 s each on one shared H100.", "rev-vdW-DF2 relaxation of a slab in our DFT code, 8 runs (116 to 123 atoms): 98 to 368 s each on 16 vCPUs (AMD EPYC, Intel Xeon).", "rev-vdW-DF2 single point on a slab in our DFT code, with a search for lower electronic states, 3 runs (116 to 123 atoms): 38 to 408 s each on 16 vCPUs (AMD EPYC).", "a search for a fragment's poses with the learned potential PET-MAD (115 atoms): 295 s on 16 vCPUs (AMD EPYC).", "a search for a fragment's poses among spectators with the learned potential PET-MAD (123 atoms): 696 s on 16 vCPUs (Intel Xeon).", "r²SCAN+rVV10 single point on a slab in our DFT code, with a search for lower electronic states, 2 runs (116 to 123 atoms): 237 to 510 s each on 16 vCPUs (AMD EPYC, Intel Xeon).", "optB88-vdW single point on a slab in our DFT code, with a search for lower electronic states, 2 runs (116 to 123 atoms): 80 to 139 s each on 16 vCPUs (AMD EPYC, Intel Xeon).", "RPBE single point on a slab in our DFT code, with a search for lower electronic states, 2 runs (116 to 123 atoms): 41 to 62 s each on 16 vCPUs (AMD EPYC).", "rev-vdW-DF2 force constants of an adsorbate by finite differences in our DFT code, 2 runs (123 atoms): 419 to 480 s each on 16 vCPUs (AMD EPYC, Intel Xeon)."]}